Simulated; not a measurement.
{"formula": "Pb2ZrTiO6", "space_group": "P4mm", "property": "infrared spectrum", "method": {"name": "r²SCAN, from the harmonic vibrations at Γ and the Born charges", "program": "dft", "known_error": "In our tests of r²SCAN on 200 measured infrared and Raman lines of 41 crystals, half of the frequencies were within 1.6% and nine in ten within 7%, soft ones worst, but no intensity was compared with a measurement."}, "notes": ["By symmetry, the optical modes are 2B1, seen in Raman spectra alone; and 7A1 + 9E, seen in both Raman and infrared spectra.", "Only a few kinds of bond are examined in naming a mode's motion, so it may also stretch others.", "The lines are at their harmonic, transverse frequencies, and a negative one is imaginary. Stability away from Γ wasn't calculated. Intensities are areas, averaged over directions and for a mole of the formula as it's written. A relative one has the largest as 100, and is null where symmetry forbids the line. Brackets give the direction of the field that is absorbed. Only the main shares of the kinetic energy are given.", "r²SCAN can greatly overstate the polar distortion of a salt of Pb or Bi, and the frequencies and the static permittivity may then be well off.", "The values leave out spin–orbit coupling.", "The remaining notes are on the crystal's structure and ground state.", "The gap in r²SCAN is typically 20 to 30% too narrow, by our tests."], "caution": "Some of these results are doubtful; see the notes after them.", "values": {"infrared_active_lines": 16, "strongest_line_cm-1": null, "its_intensity_km_per_mol": null, "total_intensity_km_per_mol": 14653, "highest_polar_longitudinal_frequency_cm-1": 830, "lines": [{"frequency_cm-1": -7, "symmetry": "E (⊥ c)", "relative_intensity": 100, "raman_active": true, "kinetic_energy": "O 57%, Pb 29%"}, {"frequency_cm-1": 36, "symmetry": "E (⊥ c)", "relative_intensity": 4, "raman_active": true, "kinetic_energy": "Pb 94%"}, {"frequency_cm-1": 104, "symmetry": "A1 (∥ c)", "relative_intensity": 0, "raman_active": true, "kinetic_energy": "Pb 94%"}, {"frequency_cm-1": 134, "symmetry": "E (⊥ c)", "relative_intensity": 2, "raman_active": true, "kinetic_energy": "Ti 59%, Zr 22%, O 16%"}, {"frequency_cm-1": 140, "symmetry": "E (⊥ c)", "relative_intensity": 59, "raman_active": true, "kinetic_energy": "O 45%, Ti 29%, Zr 18%", "motion": "stretches Ti–O"}, {"frequency_cm-1": 152, "symmetry": "A1 (∥ c)", "relative_intensity": 8, "raman_active": true, "kinetic_energy": "Pb 35%, Zr 32%, O 27%"}, {"frequency_cm-1": 191, "symmetry": "A1 (∥ c)", "relative_intensity": 2, "raman_active": true, "kinetic_energy": "Ti 39%, O 31%, Zr 25%"}, {"frequency_cm-1": 221, "symmetry": "E (⊥ c)", "relative_intensity": 53, "raman_active": true, "kinetic_energy": "O 76%, Zr 22%"}, {"frequency_cm-1": 257, "symmetry": "E (⊥ c)", "relative_intensity": 0, "raman_active": true, "kinetic_energy": "O 98%"}, {"frequency_cm-1": 265, "symmetry": "E (⊥ c)", "relative_intensity": 0, "raman_active": true, "kinetic_energy": "O 95%"}, {"frequency_cm-1": 283, "symmetry": "B1", "relative_intensity": null, "raman_active": true, "kinetic_energy": "O 100%"}, {"frequency_cm-1": 315, "symmetry": "B1", "relative_intensity": null, "raman_active": true, "kinetic_energy": "O 100%"}, {"frequency_cm-1": 344, "symmetry": "A1 (∥ c)", "relative_intensity": 55, "raman_active": true, "kinetic_energy": "O 65%, Ti 18%, Zr 16%"}, {"frequency_cm-1": 449, "symmetry": "E (⊥ c)", "relative_intensity": 8, "raman_active": true, "kinetic_energy": "O 99%", "motion": "stretches Ti–O"}, {"frequency_cm-1": 462, "symmetry": "A1 (∥ c)", "relative_intensity": 0, "raman_active": true, "kinetic_energy": "O 85%"}, {"frequency_cm-1": 580, "symmetry": "E (⊥ c)", "relative_intensity": 47, "raman_active": true, "kinetic_energy": "O 94%"}, {"frequency_cm-1": 606, "symmetry": "A1 (∥ c)", "relative_intensity": 44, "raman_active": true, "kinetic_energy": "O 92%"}, {"frequency_cm-1": 809, "symmetry": "A1 (∥ c)", "relative_intensity": 6, "raman_active": true, "kinetic_energy": "O 80%, Ti 17%", "motion": "stretches Ti–O"}]}, "structure": {"cell": {"a": 3.999, "c": 8.565}, "sites": [["Pb", "1a", 0, 0, 0], ["Pb", "1a", 0, 0, 0.4698], ["Zr", "1b", 0.5, 0.5, 0.711], ["Ti", "1b", 0.5, 0.5, 0.2056], ["O", "1b", 0.5, 0.5, 0.4109], ["O", "1b", 0.5, 0.5, 0.9393], ["O", "2c", 0.5, 0, 0.1733], ["O", "2c", 0.5, 0, 0.6519]], "relaxed_in": "r²SCAN", "starting_structure": "a calculated one from the Materials Project"}, "ground_state": {"method": "r²SCAN", "program": "dft", "energy_above_hull_meV_per_atom": 37, "magnetic_order": "none"}, "notes_on_the_results": {"notes": ["The mode at 7i cm⁻¹ would give the strongest line if its frequency were real.", "The Born charges, as means over directions and each element's atoms, are 3.54 for Pb, 5.58 for Zr, 5.60 for Ti and −3.04 for O. A line's dipole needn't follow from the mean Born charges, since their principal values run from 2.70 to 3.86 for Pb and from −4.85 to −1.89 for O.", "The lowest vibration at Γ, at 7i cm⁻¹, is too near zero to tell whether the crystal would distort.", "The remaining notes are on the crystal's structure and ground state.", "Another structure of this formula, one from the Materials Project in space group P4mm too but with its atoms arranged differently, lies 16 meV per atom below the crystal."]}, "run_times": {"this_property": ["r²SCAN DFPT Γ-point phonons, permittivity and Born charges with their ground state (10 atoms, 100 k-points, further k-points of its own for the field's response): 21 s on 16 vCPUs (AMD EPYC).", "r²SCAN DFPT Γ-point phonons with their ground state (10 atoms, 432 k-points): 55 s on 16 vCPUs (AMD EPYC).", "Together these used 20 vCPU-minutes."]}}